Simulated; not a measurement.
{"title": "A matched pair for the selective deposition of Rh: Rh(acac)₃, with no inhibitor, on TiN(100) and on Si₃N₄", "precursor": "Rh(acac)₃ [tris(acetylacetonato)rhodium]", "co-reactant": "H₂ [hydrogen]", "series": ["Selective deposition: each precursor, with no inhibitor, on two surfaces. The first is bare TiN(100), and the second is amorphous Si₃N₄ with 4.3 NH₂ and 4.3 NH per nm²"], "method": "Plane-wave PAW DFT, on periodic slabs. Learned potentials quenched any glass and proposed the poses and paths, and r²SCAN+rVV10 refined the lowest, so it gives the structures, bond lengths and charges. The other functionals' energies are single points on those structures, with hybrids only where the slab has a gap. A lower pose or path may exist, and only a few sorts of first reaction were searched.", "known_errors": "Such calculations failed our test of whether they predict a measured selectivity. A kinetic rule, which we fixed beforehand, turned their energies into a call of growth on one surface, on the other, or with no selectivity. It was right for 22 of 50 published cases (44%), where always saying “no selectivity” is right for 25. Of the 25 selective cases it got 6 and had 3 backwards, and it called 9 of the other 25 selective. Where all the functionals agreed it was right for 19 of 38. On 24 further cases it got 11, as does that same guess. This tests the slabs, the energies and that rule together, and says nothing of any one energy's accuracy. The simpler comparisons of rates that are given here weren't tested themselves, and neither they nor the methods' agreement should be read as a forecast of whether or where a film grows. Each surface is one small, ideal patch, which is taken to stay as it is. A rate is that of the most reactive site that was found, however scarce, so a face with few such sites can seem as reactive as one with many. Steps, grain boundaries, dirt, later reactions, the precursor's decomposition in the gas and the growth of nuclei are left out, so a ratio of first steps' rates isn't a film's selectivity. This method's transition states missed our check against measurements: r²SCAN+rVV10 put 18 of 19, mostly of small molecules on silicon and metals, lower against the gas than experiments do, and was off by 0.38 eV on average (76% of their mean size, or 3.7 decades in a rate at 250 °C), and rev-vdW-DF2 by 0.30 eV (59%). A second check judged r²SCAN+rVV10's mean errors by pass marks that we fixed beforehand. Its measurements are mostly of small molecules, and its desorptions mostly of weakly bound ones, near 200 K. The 55 free-energy barriers to desorption from metals were 22% off, mostly too high, which passes, but is no better than guessing one value for all (rev-vdW-DF2 was 30% off, mostly too low, and misses). Without Au and Ag r²SCAN+rVV10's error is 32%, which would miss. The 31 on bare oxides and graphite were 18% off, which passes (rev-vdW-DF2 was 29% off, and misses). The 20 prefactors of desorption were 1.5 decades off, mostly too high, which only just passes, but is no better than guessing one value for all. The 16 free-energy barriers to a first reaction on metals were 26% off, mostly too low, which misses (rev-vdW-DF2 was 26% off, mostly too low, and misses). The 14 free-energy barriers to a layer's decomposition on metals were 51% off, mostly too high, which misses, and is no better than guessing one value for all (rev-vdW-DF2 was 50% off, and misses). The worst was four times too high, in a perfect layer that left its fragments no free site, and 3 more layers gave no value. The 10 chances that a precursor reacts at a collision were 4.2 decades off, too high in 8, which misses, and is no better than guessing one value for all (rev-vdW-DF2 was 4.0 decades off, too high in 8, and misses). About half of those references are our estimates from the dose that saturates a face, whereas the calculation is for its best site. The 12 chances that H₂ or CH₄ reacts at a collision with a metal were 1.6 decades off, too high in 12, which passes (rev-vdW-DF2 was 1.0 decades off, too high in 10, and passes). The 43 full layers' densities were 27% off, which misses. On metals the outcome was right for 42 of 43 molecules that react on heating, and 18 of 27 that leave whole, which misses. Another 5 of its slowest cases hadn't ended. No rate was checked for a precursor of Mo, Ru or Hf, on a native oxide, or for any precursor on a layer. The Si₃N₄ slab isn't in its lowest form. The values here count from the slab as it was prepared, unless they say otherwise.", "definitions": "Energies are electronic ones, in eV, with no zero-point term. A binding energy, a top and a reaction energy count from the surface and the molecule apart, and are negative where they lie lower. A reaction's top is its highest saddle, or what stands in for one, and its products may lie higher still. Its barrier is that top above the whole molecule's bound state, as it's given. No barrier was searched between that state and the gas or a path's start, so the desorption barrier is taken as the binding's size. A reaction's values are those of the site where its path was followed, and its product may lie lower at another. A table of the fastest reaction's rates takes each method's own fastest at each temperature. A star marks what is bound to the surface, and ·H a molecule or ligand that has taken up a hydrogen.", "rates": {"about": "Rates are by transition-state theory, from each named method's energies on r²SCAN+rVV10's structures, with a value for each temperature. The spread is the range of the methods' logarithms. rev-vdW-DF2 and optB88-vdW are close kin, so their agreement shows little. Gases are ideal, with their translation, rigid rotation, symmetry number and spin. Calculated vibrations are r²SCAN+rVV10's harmonic ones, of the whole molecule and of the surface's light atoms that it engages. A small imaginary one counts as real, and any under 50 cm⁻¹ is raised to that. Estimated vibrations come from a rule of ours, which turns a gas's rigid motions into soft vibrations and is fitted to calculated ones, so their prefactors are only typical ones. On 919 calculated states, most of them outside that fit, it misses the free energy's thermal part by 12% on average (about 13-fold in a rate at 280 °C), and by far more with bulky ligands, so it's shifted to match a like calculated state where there is one. Every site is taken to cover 0.2 nm², to match the calculated one, to ignore its neighbours and to trap each molecule that strikes it while it's empty. Desorption follows from that by detailed balance. “At once” marks a constant over kT/h, about 10¹³ s⁻¹, where this theory fails and no spread is given. A reaction's rate is how fast an unreacted site is converted for good, if that were its only reaction. A product can fall back until its by-product leaves, or until a further step uses it up, which is assumed to take a second. Only the time that a site spends unreacted is counted, so a rate can exceed that step's. An H atom that splits off an arriving molecule on a metal is assumed not to return. The rate includes the wait for a molecule, so it can't exceed the collisions, and methods that all reach that limit may still differ on the barrier. Tunnelling, other conformers and a weakly bound molecule's free gliding are left out, so the spread isn't the whole error. These are single steps on an ideal face, and not rates of growth.", "celsius": [150, 250, 350], "pressures_Pa": {"precursor": 10, "co-reactant": 100}}, "surfaces": {"TiN(100)": {"is": "bare TiN(100)", "work_function_eV": {"r²SCAN+rVV10": 2.78}}, "Si₃N₄": {"is": "amorphous Si₃N₄ with 4.3 NH₂ and 4.3 NH per nm²", "note": "This is one patch of 1.2 nm² of one glass, whose sites differ from each other and from other patches'. Its top has tetrahedra that share an edge, which may be unusually reactive.", "slab's_band_edges_from_the_vacuum_eV": {"r²SCAN+rVV10": {"highest_filled": -4.53, "lowest_empty": -0.76}, "HSE06-D3(BJ)": {"highest_filled": -5.15, "lowest_empty": -0.75}}}}, "precursor_on_the_clean_surfaces": {"TiN(100)": {"cell": "1.78 nm², 160 atoms before the gas, 3×3 k-points and 540 eV", "doubts": ["Some of these results are doubtful; see the notes after them."], "whole_molecule": {"held_by": "1 bond between its Rh and the face's Ti and 4 bonds between its O and the face's Ti", "shortest_distances_Å": {"its Rh to the face's Ti": 2.45, "its O to the face's Ti": 1.94}, "its_most_stretched_bond": "Rh–O, by 117%", "bader_charge_of_the_bound_molecule_e": -1.85, "binding_energy_eV": {"r²SCAN+rVV10": -4.48, "rev-vdW-DF2": -3.64, "optB88-vdW": -4.28, "spread": "0.84 eV (19%)"}, "vibrations": "calculated", "desorption": {"log10_prefactor_per_second_at_250_C": 19.4, "log10_rate_constant_per_second": {"r²SCAN+rVV10": [-34.5, -24.2, -17.2], "rev-vdW-DF2": [-24.6, -16.1, -10.5], "optB88-vdW": [-32.2, -22.3, -15.7], "spread": [9.9, 8.1, 6.7]}}}, "fastest_reaction_by_r²SCAN+rVV10_at_250_C": {"equation": "Rh(acac)₃ → Rh(acac)₂* + acac*", "doubts": ["Some of these results are doubtful; see the notes after them."], "sort": "scission of its Rh–acac bond", "lengths_at_its_top_Å": {"Rh–O, parting": 2.56}, "bader_charge_of_the_gas's_atoms_at_its_end_e": -1.58, "barrier_eV": {"rev-vdW-DF2": 0.57, "optB88-vdW": 0.72}, "top_eV": {"rev-vdW-DF2": -3.07, "optB88-vdW": -3.56}, "vibrations": "calculated", "log10_prefactor_per_second_at_250_C": 11.7, "notes_on_the_results": {"doubts": ["By r²SCAN+rVV10 at 250 °C its product mostly falls back, so its rate rests on the assumed further step, and would be higher if that is quicker, as when its parts move apart on the metal or one of them desorbs.", "One of its bonds parts where no saddle was located, so its saddle is that of another stage."]}}, "notes_on_the_results": {"doubts": ["The bound molecule comes within 2.3 Å of its periodic image, so its energy includes that contact.", "The bound molecule has a bond far longer than in the gas (Rh–O, by 117%), so it's only loosely called whole. Its binding, and the barriers that count from it, are those of a molecule that has already opened or partly come apart."]}}, "Si₃N₄": {"cell": "2.33 nm², 210 atoms before the gas, 1×1 k-points and 540 eV", "whole_molecule": {"held_by": "1 hydrogen bond between its O and the face's H", "shortest_distances_Å": {"its O to the face's H": 2.22}, "bader_charge_of_the_bound_molecule_e": -0.02, "binding_energy_eV": {"r²SCAN+rVV10": -1.1, "rev-vdW-DF2": -0.93, "optB88-vdW": -1.24, "HSE06-D3(BJ)": -1.22, "ωB97M-V": -1.19, "spread": "0.31 eV (28%)"}, "vibrations": "calculated", "desorption": {"log10_prefactor_per_second_at_250_C": 19.3, "log10_rate_constant_per_second": {"r²SCAN+rVV10": [7.5, 9.8, 11.3], "rev-vdW-DF2": [9.6, 11.5, 12.7], "optB88-vdW": [5.8, 8.4, 10.1], "HSE06-D3(BJ)": [6.0, 8.6, 10.3], "ωB97M-V": [6.4, 8.9, 10.6], "spread": [3.8, 3.1, 2.6]}}}, "fastest_reaction_by_r²SCAN+rVV10_at_250_C": {"equation": "N–H* + Rh(acac)₃ → N–Rh(acac)₂* + Hacac", "sort": "exchange of its acac with the face's N–H", "lengths_at_its_top_Å": {"N–H, parting": 1.01, "H–O, forming": 3.1, "Rh–N, forming": 2.79}, "barrier_eV": {"r²SCAN+rVV10": 1.66, "rev-vdW-DF2": 1.58, "optB88-vdW": 1.53, "HSE06-D3(BJ)": 1.7, "ωB97M-V": 1.64, "spread": "0.17 eV (10%)"}, "top_eV": {"r²SCAN+rVV10": 0.56, "rev-vdW-DF2": 0.65, "optB88-vdW": 0.29, "HSE06-D3(BJ)": 0.47, "ωB97M-V": 0.46, "spread": "0.36 eV (64%)"}, "reaction_energy_with_the_by_product_in_the_gas_eV": {"r²SCAN+rVV10": 1.22, "rev-vdW-DF2": 1.09, "optB88-vdW": 0.91, "HSE06-D3(BJ)": 0.97, "ωB97M-V": 1.15, "spread": "0.31 eV (25%)"}, "desorption_barrier_of_the_by_product_eV": {"r²SCAN+rVV10": 1.35, "rev-vdW-DF2": 1.12, "optB88-vdW": 1.31, "HSE06-D3(BJ)": 1.26, "ωB97M-V": 1.46, "spread": "0.34 eV (25%)"}, "vibrations": "calculated", "log10_prefactor_per_second_at_250_C": 12.3, "notes_on_the_results": {"doubts": ["A path with a saddle 0.23 eV lower was passed over, for its poorer product or its other stages."]}}}}, "co_reactant_on_the_clean_surface": {"TiN(100)": {"cell": "1.16 nm², 104 atoms before the gas, 3×3 k-points and 510 eV", "whole_molecule": {"held_by": "no bond or hydrogen bond, going by distances", "shortest_distances_Å": {"its H to the face's Ti": 2.24}, "bader_charge_of_the_bound_molecule_e": -0.02, "binding_energy_eV": {"r²SCAN+rVV10": -0.18, "rev-vdW-DF2": -0.12, "optB88-vdW": -0.13, "spread": "0.06 eV (33%)"}, "vibrations": "calculated", "desorption": {"log10_rate_constant_per_second": {"r²SCAN+rVV10": ["at once", "at once", "at once"], "rev-vdW-DF2": ["at once", "at once", "at once"], "optB88-vdW": ["at once", "at once", "at once"]}}}, "fastest_reaction_by_r²SCAN+rVV10_at_250_C": {"equation": "H₂ → H* + H*, on the face's metal atoms", "doubts": ["Some of these results are doubtful; see the notes after them."], "sort": "scission of its H–H bond on the face's metal atoms", "lengths_at_its_top_Å": {"H–H, parting": 1.4}, "bader_charge_of_the_gas's_atoms_at_its_end_e": -1.01, "barrier_eV": {"r²SCAN+rVV10": 1.18, "rev-vdW-DF2": 1.27, "optB88-vdW": 1.26, "spread": "0.09 eV (8%)"}, "top_eV": {"r²SCAN+rVV10": 1.01, "rev-vdW-DF2": 1.16, "optB88-vdW": 1.13, "spread": "0.15 eV (15%)"}, "reaction_energy_eV": {"r²SCAN+rVV10": 0.34, "rev-vdW-DF2": 0.64, "optB88-vdW": 0.52, "spread": "0.30 eV (88%)"}, "vibrations": "calculated", "log10_prefactor_per_second_at_250_C": 12.2, "notes_on_the_results": {"doubts": ["By r²SCAN+rVV10 at 250 °C its H could return within a second, so its rate holds only if that H is carried off."]}}, "log10_rate_of_the_fastest_reaction_per_site_per_second": {"r²SCAN+rVV10": [-7.3, -5.1, -3.6], "rev-vdW-DF2": [-9.1, -6.6, -4.8], "optB88-vdW": [-8.8, -6.3, -4.6], "spread": [1.8, 1.5, 1.2]}, "other_reactions": [{"equation": "H₂ → H* + H*, with one H going to the face's N", "r²SCAN+rVV10": {"top_eV": 0.68, "reaction_energy_eV": 0.59}, "notes_on_the_results": {"doubts": ["At 250 °C its product mostly falls back."]}}]}}, "comparison": {"about": "These are calculated steps on ideal slabs, and no forecast of whether or where a film grows, even where the methods agree. A rule that we built on such steps called 22 of 50 published cases of selective deposition rightly (44%), where always saying “no selectivity” gets 25. What follows comes from the same states as the rates above. The precursor's uptake is how often an empty site gains it for at least a second. Where the bound molecule stays that long, every collision is assumed to count, less any that a calculated saddle before that state turns back. Otherwise it's the collisions times the chance of its likeliest reaction that leaves its central atom there. It has a range where a product can fall back or carry that atom off, or where the whole molecule, if it ignored its neighbours, would fill most sites but leaves within a second, as the further step that uses that state up takes a second or no time. Where r²SCAN+rVV10 has a by-product leave within that second, its calculated exit is the further step, and gives no range.", "log10_of_the_precursor's_uptake_on_TiN(100)_over_that_on_Si₃N₄": {"r²SCAN+rVV10": [15.3, 13.4, 12.3], "rev-vdW-DF2": [15.8, 14.1, 13.0], "optB88-vdW": [11.8, 10.7, 10.1], "spread": [4.0, 3.4, 2.9]}, "at_250_C": "By r²SCAN+rVV10, on TiN(100) the precursor binds by 4.5 eV and stays, and is assumed to be taken up at every collision, which is an upper limit, as any barrier on its way in is left out. On TiN(100) its bound state already has a bond far longer than in the gas, and so is partly reacted. On Si₃N₄ the precursor is taken up by reacting (N–H* + Rh(acac)₃ → N–Rh(acac)₂* + Hacac), at about 10^-9 s⁻¹. On Si₃N₄ that reaction may have an easier way than the one that is given, so the rate may be too low. Its calculated uptake is at least tenfold faster on TiN(100) by all 3 methods."}, "run_times": {"about": "Measured hours of all the calculations that this pair draws on, most of which other records share. A card is a GPU.", "programs": ["dft", "dft", "PET-MAD-S 1.6.0", "dft-python", "simple-dftd3 1.7"], "r²SCAN+rVV10": {"core_hours": 2488.24}, "rev-vdW-DF2": {"core_hours": 56.88}, "optB88-vdW": {"core_hours": 50.81}, "HSE06-D3(BJ)": {"core_hours": 20.58, "card_hours": 0.01}, "ωB97M-V": {"core_hours": 117.76, "card_hours": 0.01}, "searches, and other runs": {"core_hours": 340.81, "card_hours": 0.13}}}